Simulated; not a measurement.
{"formula": "InSnSb", "space_group": "P6_3mc", "property": "Mössbauer parameters", "of": {"nucleus": "119Sn"}, "method": {"name": "r²SCAN+rVV10", "program": "dft", "known_error": "In our tests its isomer shifts missed 27 measured ones by 0.12 mm/s on average, and its splittings were typically a quarter off, and too large for tin(II)."}, "notes": ["The parameters are for atoms at rest. Velocities are for the γ ray of 23.87 keV. The splitting has the sign of eQVzz, for the excited level's tabulated quadrupole moment Q of −132 mb (Stone, IAEA, INDC(NDS)-0833, 2021).", "The isomer shift is against CaSnO₃ or SnO₂, from the density at the nucleus by a straight line that is fitted to the measured shifts of 27 sites. How well it ranks similar crystals hasn't been tested.", "Spin–orbit coupling is left out, which can move the gradients at and beside In, Sn and Sb. In our tests it moved some heavy elements' by next to nothing, and Bi's in Bi₂Se₃ by over half."], "values": {"sites": {"Sn": {"isomer_shift_mm_per_s": 2.62, "quadrupole_splitting_mm_per_s": 0.09, "Vzz_1e21_V_per_m2": -1.04, "asymmetry": 0, "Vzz_axis": "along c"}}}, "structure": {"cell": {"a": 4.259, "c": 11.133}, "sites": [["In", "2b", "1/3", "2/3", 0], ["Sn", "2b", "1/3", "2/3", 0.3216], ["Sb", "2a", 0, 0, 0.1685]], "relaxed_in": "r²SCAN+rVV10", "starting_structure": "a calculated one from the Alexandria database"}, "ground_state": {"method": "r²SCAN+rVV10", "program": "dft", "energy_above_hull_meV_per_atom": 125, "magnetic_order": "none"}, "notes_on_the_results": {"notes": ["At Sn, a coarser mesh of k-points changes the quadrupole splitting by 0.01 mm/s.", "By Löwdin's projections, Sn's valence shell holds 1.55 s and 2.35 p electrons, of which the p orbital along the axis of Vzz holds 0.79 electrons, and the two across it 0.78 each on average. These counts move charge from anions to cations, so they compare only between sites with like neighbours, and to about 0.03 electron. In our tests an imbalance of under 0.2 electron followed the gradient poorly. In a few test crystals an s electron was worth about +3.6 mm/s of shift, and a p electron −0.4."]}, "run_times": {"this_property": ["r²SCAN+rVV10 single point with electric field gradients (6 atoms, 2,888 k-points): 8 s on 16 vCPUs (AMD EPYC).", "r²SCAN+rVV10 single point with electric field gradients (6 atoms, 1,350 k-points): 28 s on 4 vCPUs (AMD EPYC).", "r²SCAN+rVV10 single point (6 atoms, 720 k-points): 25 s on 4 vCPUs (AMD EPYC).", "Together these used 5.7 vCPU-minutes."]}}